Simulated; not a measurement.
{"formula": "Mn2Fe3Sb(PO4)6", "space_group": "R3", "property": "band gap", "method": {"name": "HSE06, without phonons or spin–orbit coupling, but for the values that name the coupling", "program": "dft", "known_error": "In our tests on 44 magnetic insulators of 3d metals, HSE06 missed the measured gap, mostly an edge of absorption, by 0.7 eV on average, and was usually too wide."}, "notes": ["Excitations within a partly filled d shell can absorb light far below this gap.", "That is with the moments along c, and is only an estimate, since a magnet's band edges may be other states in the two methods.", "Coordinates of k are in the reciprocal axes of the conventional cell.", "The remaining notes are on the crystal's structure and ground state.", "r²SCAN+U can choose the wrong magnetic order, or give one to a crystal that really has none."], "structure": {"cell": {"a": 8.589, "c": 21.082}, "sites": [["Mn", "3a", 0, 0, -0.0009], ["Mn", "3a", 0, 0, 0.4931], ["Fe", "3a", 0, 0, 0.1396], ["Fe", "3a", 0, 0, 0.3478], ["Fe", "3a", 0, 0, 0.6377], ["Sb", "3a", 0, 0, 0.8493], ["P", "9b", 0.0024, 0.7088, 0.2426], ["P", "9b", 0.0394, 0.3701, 0.4085], ["O", "9b", 0.0175, 0.8381, 0.9135], ["O", "9b", 0.0183, 0.1833, 0.4157], ["O", "9b", 0.1393, 0.4687, 0.471], ["O", "9b", 0.1391, 0.672, 0.8492], ["O", "9b", 0.1392, 0.6745, 0.9696], ["O", "9b", 0.1442, 0.4702, 0.3507], ["O", "9b", 0.1647, 0.6811, 0.2379], ["O", "9b", 0.1689, 0.4788, 0.7387]], "relaxed_in": "r²SCAN+U (U = 1.7 eV on Mn and 2.5 eV on Fe)", "starting_structure": "a calculated one from the Materials Project"}, "values": {"band_gap_eV": 3.51, "gap_type": "direct", "valence_top_at": "Γ", "conduction_bottom_at": "Γ", "least_direct_gap_eV": 3.51, "band_gap_with_spin_orbit_eV": 3.49, "sizes_of_the_largest_moments_within_atomic_spheres_μB": {"Mn": 4.35, "Fe": 4.08}}, "ground_state": {"method": "r²SCAN+U", "program": "dft", "energy_above_hull_meV_per_atom": 9, "band_gap_eV": 2.45, "band_gap_with_spin_orbit_eV": 2.43, "magnetic_order": "ferrimagnetic"}, "notes_on_the_results": {"notes": ["Both edges belong to the minority spin.", "The conduction bands are as low at the zone-boundary point k = (0, 0, 1.5), to within 0.01 eV.", "The gap with spin–orbit coupling is HSE06's, less the 0.02 eV that the coupling takes from the gap in r²SCAN+U on this structure."]}, "run_times": {"this_property": ["HSE06 single point with band energies (36 atoms, 16 k-points, bands at 4 k-points, spin-polarised): 2.2 min on 16 vCPUs (AMD EPYC)."]}}